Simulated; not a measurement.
{"material": "Ta₂Co on 3C-SiC(001)", "family": "contacts to silicon carbide", "design": {"semiconductor": "3C-SiC", "face": "(001)", "contact": "Ta2Co"}, "name": "Ta₂Co on 3C-SiC(001)", "semiconductor": "3C-SiC", "semiconductor_face": "(001)", "contact": "Ta2Co", "contact_structure": "relaxed from COD 1524529", "contact_space_group": "I4/mcm", "spin": "none, so any magnetic order is left out", "terminating_element": null, "segregated_element": null, "method": "Periodic cells of alternating semiconductor and contact, each with two interfaces and its own orientation of the contact, which takes the strain. The learned potential PET-MAD chose each cell's endings and arrangement. Our DFT code then relaxed all but the semiconductor's middle in r²SCAN (PAW, 480 eV). A barrier joins r²SCAN's Fermi level to the bulk's HSE06 band edges through the electrostatic potential in that middle, with spin–orbit coupling in the valence edge. It and the interface energy are means of the cell's two interfaces. The interface energy is against the bulk semiconductor and the strained contact, whose strain energy is the learned potential's, at the chemical potentials given, which are in the middle of any range that is left free, and against the pure element for any added atoms. That with no reservoir has each cell at the potentials that favour it least, of those that the two crystals allow. A relaxation has settled once its forces are under 0.12 eV/Å and the next step promises under 0.03 eV, or once they are under 0.35 eV/Å and two steps have gained under 0.03 eV.", "check_against_measurements": {"summary": "This method failed its comparison with measurements on such contacts. Against 8 published barriers of cleanly laid or reacted contacts on bare 6H-SiC, it was 0.39 eV off (root mean square), and 0.18 eV too high on average. Seven more, on oxygen-covered 3C-SiC, were 0.71 eV too low. Over all 15, the difference between two contacts was 0.51 eV off, which is worse than the 0.41 eV of predicting none, and had the right sign in only 12 of 23 pairs that differ by 0.2 eV or more. Most compounds, and interface energies, are unchecked. The calculated gaps are 0.11 to 0.14 eV under the measured ones in Hara's thesis (Kyoto University). So these values are this method's, and aren't known to be a real contact's.", "properties": {}}, "notes": ["with one cell, the barrier is that of the arrangement found, and another search could give a different one", "every interface is clean and at 0 K; the search lets the outer 3 to 4 Å of each crystal mix, which for a reactive metal can take up most or all of the contact, as that may be only 11 Å thick", "the search is short and can miss the lowest arrangement, and the barriers have no image lowering or band bending", "the k-mesh is shifted to leave out the zone's centre, so states at a band's very edge aren't sampled; a negative barrier means that the Fermi level lies in the band, and its size is rough", "VASP supplied the band edges' small steps from the k-mesh to the true extrema, and the spin–orbit shift"], "electron_barrier_eV": 0.59, "hole_barrier_eV": 1.63, "hse06_band_gap_eV": 2.22, "interface_energy_J_per_m2": 1.92, "interface_energy_with_no_reservoir_J_per_m2": 2.11, "values_are": "means over the cells", "cells_without_a_result": 0, "barrier_standard_error_eV": 0.35, "barrier_standard_error_is": "from the difference between a cell's two interfaces", "chemical_potentials_against_the_elements_eV": {"Si": -0.36, "C": -0.36, "Ta": -0.14, "Co": -0.28}, "cells": [{"contact_face": "(001)", "contact_strains_percent": [1.3, 1.3], "area_angstrom2": 37.9, "formula": "C39Co12Si40Ta20", "electron_barrier_eV": 0.59, "hole_barrier_eV": 1.63, "interface_energy_J_per_m2": 1.92, "rough_electron_barriers_at_the_semiconductors_upper_and_lower_faces_from_the_field_in_its_middle_eV": [0.93, 0.24], "k_mesh": [4, 4, 1], "largest_force_eV_per_angstrom": 0.06, "relaxation_settled": true, "thickest_mixed_layer_angstrom": 0.1, "contact_atoms": 32, "contact_atoms_over_3.6_angstrom_from_the_semiconductors": 17, "structure_from_the_learned_potential": {"lattice_angstrom": [[6.157, 0.0, 0.0], [0.0, 6.157, 0.0], [0.039, -1.211, 34.611]], "species": ["Co", "Co", "Ta", "Ta", "Ta", "Ta", "Co", "C", "Co", "Si", "Si", "Si", "Si", "C", "C", "C", "C", "Si", "Si", "Si", "Si", "C", "C", "C", "C", "Si", "Si", "Si", "Si", "C", "C", "C", "C", "Si", "Si", "Si", "Si", "C", "C", "C", "C", "Si", "Si", "Si", "Si", "C", "C", "C", "C", "Si", "Si", "Si", "Si", "C", "C", "C", "C", "Si", "Si", "Si", "Si", "C", "C", "C", "C", "Si", "Si", "Si", "Si", "C", "C", "C", "C", "Si", "Si", "Si", "Si", "C", "C", "C", "C", "Si", "Si", "Si", "Si", "C", "C", "Co", "Co", "Ta", "Ta", "Ta", "Ta", "Co", "Co", "Ta", "Ta", "Ta", "Ta", "Co", "Co", "Ta", "Ta", "Ta", "Ta", "Co", "Co", "Ta", "Ta", "Ta", "Ta"], "cartesian_positions_angstrom": [[2.362, 5.783, -13.976], [5.418, 2.802, -13.938], [1.331, 1.732, -12.914], [4.422, 0.763, -12.879], [0.282, 4.89, -12.855], [3.383, 3.757, -12.742], [2.432, 5.809, -11.473], [2.945, 1.631, -11.416], [5.785, 2.902, -11.349], [4.532, 4.746, -10.514], [1.286, 4.378, -10.391], [1.406, 1.627, -10.293], [4.417, 1.541, -10.289], [1.514, 6.121, -9.362], [4.649, 3.141, -9.318], [4.603, 0.015, -9.255], [1.559, 3.067, -9.125], [6.145, 6.151, -8.196], [3.051, 6.141, -8.192], [3.113, 3.1, -8.154], [6.143, 3.093, -8.13], [3.087, 1.534, -7.101], [6.154, 1.529, -7.09], [3.085, 4.63, -7.078], [6.151, 4.637, -7.075], [1.542, 1.541, -5.997], [4.617, 1.528, -5.991], [1.538, 4.623, -5.987], [4.618, 4.631, -5.98], [1.541, 0.004, -4.905], [1.538, 3.08, -4.908], [4.617, 0.003, -4.893], [4.617, 3.078, -4.909], [3.079, 3.079, -3.81], [3.079, 0.0, -3.81], [6.157, 3.079, -3.81], [6.157, 0.0, -3.81], [3.079, 4.618, -2.721], [3.079, 1.539, -2.721], [6.157, 4.618, -2.721], [6.157, 1.539, -2.721], [4.618, 1.539, -1.633], [4.618, 4.618, -1.633], [1.539, 1.539, -1.633], [1.539, 4.618, -1.633], [4.618, 3.079, -0.544], [4.618, 0.0, -0.544], [1.539, 3.079, -0.544], [1.539, 0.0, -0.544], [0.0, 0.0, 0.544], [0.0, 3.079, 0.544], [3.079, 0.0, 0.544], [3.079, 3.079, 0.544], [0.0, 1.539, 1.633], [0.0, 4.618, 1.633], [3.079, 1.539, 1.633], [3.079, 4.618, 1.633], [1.539, 4.618, 2.721], [1.539, 1.539, 2.721], [4.618, 4.618, 2.721], [4.618, 1.539, 2.721], [1.539, 0.0, 3.81], [1.539, 3.079, 3.81], [4.618, 0.0, 3.81], [4.618, 3.079, 3.81], [3.079, 3.078, 4.898], [3.079, 0.0, 4.907], [6.158, 3.075, 4.898], [6.158, -0.004, 4.907], [3.084, 1.549, 5.993], [3.074, 4.609, 5.991], [6.152, 1.543, 5.992], [0.006, 4.604, 5.992], [1.541, 1.548, 7.074], [4.62, 4.601, 7.074], [4.62, 1.546, 7.097], [1.542, 4.605, 7.097], [4.608, 6.127, 8.133], [1.529, 0.023, 8.134], [4.626, 3.097, 8.208], [1.548, 3.052, 8.207], [3.07, 6.088, 9.239], [6.148, 0.061, 9.24], [0.024, 3.128, 9.343], [3.102, 3.02, 9.344], [0.231, 4.819, 10.446], [3.313, 1.33, 10.447], [5.483, 1.584, 10.804], [2.401, 4.568, 10.803], [4.364, 5.634, 11.828], [1.285, 0.513, 11.837], [0.277, 3.556, 12.103], [3.354, 2.594, 12.104], [5.434, 1.466, 13.254], [2.354, 4.684, 13.254], [1.406, 2.51, 14.507], [3.406, 0.534, 14.452], [4.483, 3.631, 14.51], [0.326, 5.611, 14.456], [2.387, 4.619, 15.699], [5.466, 1.529, 15.705], [4.481, 5.602, 16.919], [0.308, 3.615, 16.933], [1.399, 0.538, 16.925], [3.383, 2.522, 16.937], [5.469, 1.539, 18.176], [2.394, 4.61, 18.158], [1.412, 2.525, 19.37], [3.382, 0.54, 19.33], [4.47, 3.615, 19.378], [0.298, 5.593, 19.331]]}, "structure_relaxed_in_r2scan": {"lattice_angstrom": [[6.157, 0.0, 0.0], [0.0, 6.157, 0.0], [0.054, -1.18, 34.656]], "species": ["Co", "Co", "Ta", "Ta", "Ta", "Ta", "Co", "C", "Co", "Si", "Si", "Si", "Si", "C", "C", "C", "C", "Si", "Si", "Si", "Si", "C", "C", "C", "C", "Si", "Si", "Si", "Si", "C", "C", "C", "C", "Si", "Si", "Si", "Si", "C", "C", "C", "C", "Si", "Si", "Si", "Si", "C", "C", "C", "C", "Si", "Si", "Si", "Si", "C", "C", "C", "C", "Si", "Si", "Si", "Si", "C", "C", "C", "C", "Si", "Si", "Si", "Si", "C", "C", "C", "C", "Si", "Si", "Si", "Si", "C", "C", "C", "C", "Si", "Si", "Si", "Si", "C", "C", "Co", "Co", "Ta", "Ta", "Ta", "Ta", "Co", "Co", "Ta", "Ta", "Ta", "Ta", "Co", "Co", "Ta", "Ta", "Ta", "Ta", "Co", "Co", "Ta", "Ta", "Ta", "Ta"], "cartesian_positions_angstrom": [[2.367, 5.756, -14.031], [5.42, 2.791, -14.003], [1.365, 1.72, -12.902], [4.446, 0.755, -12.904], [0.268, 4.863, -12.876], [3.388, 3.808, -12.762], [2.437, 5.794, -11.526], [2.954, 1.61, -11.44], [5.782, 2.863, -11.375], [4.528, 4.71, -10.531], [1.273, 4.394, -10.413], [1.398, 1.629, -10.311], [4.415, 1.54, -10.304], [1.507, 6.123, -9.36], [4.641, 3.127, -9.302], [4.594, -0.001, -9.276], [1.548, 3.072, -9.143], [6.136, 6.146, -8.208], [3.045, 6.138, -8.201], [3.102, 3.099, -8.159], [6.142, 3.086, -8.133], [3.086, 1.532, -7.102], [6.153, 1.523, -7.09], [3.083, 4.629, -7.078], [6.149, 4.633, -7.078], [1.541, 1.539, -6.002], [4.616, 1.525, -5.994], [1.537, 4.621, -5.991], [4.616, 4.63, -5.983], [1.542, 0.003, -4.905], [1.538, 3.077, -4.908], [4.617, 0.001, -4.893], [4.617, 3.076, -4.91], [3.079, 3.079, -3.81], [3.079, 0.0, -3.81], [6.157, 3.079, -3.81], [6.157, 0.0, -3.81], [3.079, 4.618, -2.721], [3.079, 1.539, -2.721], [6.157, 4.618, -2.721], [6.157, 1.539, -2.721], [4.618, 1.539, -1.633], [4.618, 4.618, -1.633], [1.539, 1.539, -1.633], [1.539, 4.618, -1.633], [4.618, 3.079, -0.544], [4.618, 0.0, -0.544], [1.539, 3.079, -0.544], [1.539, 0.0, -0.544], [0.0, 0.0, 0.544], [0.0, 3.079, 0.544], [3.079, 0.0, 0.544], [3.079, 3.079, 0.544], [0.0, 1.539, 1.633], [0.0, 4.618, 1.633], [3.079, 1.539, 1.633], [3.079, 4.618, 1.633], [1.539, 4.618, 2.721], [1.539, 1.539, 2.721], [4.618, 4.618, 2.721], [4.618, 1.539, 2.721], [1.539, 0.0, 3.81], [1.539, 3.079, 3.81], [4.618, 0.0, 3.81], [4.618, 3.079, 3.81], [3.078, 3.081, 4.899], [3.078, 0.002, 4.909], [6.156, 3.075, 4.899], [6.156, -0.003, 4.909], [3.082, 1.553, 5.994], [3.07, 4.611, 5.99], [6.149, 1.544, 5.991], [0.004, 4.603, 5.994], [1.538, 1.55, 7.07], [4.616, 4.604, 7.069], [4.615, 1.547, 7.1], [1.537, 4.607, 7.099], [4.615, 6.128, 8.137], [1.538, 0.026, 8.137], [4.612, 3.102, 8.212], [1.534, 3.051, 8.212], [3.08, 6.096, 9.242], [6.158, 0.056, 9.238], [0.005, 3.096, 9.337], [3.083, 3.058, 9.34], [0.288, 4.832, 10.456], [3.36, 1.321, 10.458], [5.534, 1.54, 10.851], [2.458, 4.61, 10.854], [4.404, 5.648, 11.908], [1.323, 0.502, 11.895], [0.306, 3.54, 12.044], [3.384, 2.61, 12.048], [5.431, 1.487, 13.284], [2.354, 4.673, 13.286], [1.431, 2.5, 14.494], [3.412, 0.54, 14.482], [4.517, 3.657, 14.495], [0.334, 5.614, 14.48], [2.421, 4.599, 15.725], [5.483, 1.555, 15.731], [4.506, 5.608, 16.934], [0.325, 3.636, 16.94], [1.429, 0.537, 16.937], [3.408, 2.512, 16.947], [5.489, 1.567, 18.19], [2.404, 4.605, 18.173], [1.42, 2.524, 19.402], [3.396, 0.529, 19.372], [4.5, 3.648, 19.399], [0.306, 5.615, 19.395]]}}], "notes_on_the_results": {"notes": ["the search could add or remove atoms at the chemical potentials given, as if from a reservoir, and the interface energy includes what that gained; had the two crystals been their only source, with pure elements left over, the same cells would give 2.11 J/m², or less if those elements reacted in turn"]}, "run_times": ["structure search with the learned potential PET-MAD, 2 runs (111 to 193 atoms): 684 to 737 s each on 16 vCPUs (AMD EPYC, Intel Xeon).", "r²SCAN relaxation in our DFT code (111 atoms): 96 s on 16 vCPUs (Intel Xeon).", "r²SCAN single point in our DFT code (111 atoms): 314 s on 16 vCPUs (AMD EPYC)."]}